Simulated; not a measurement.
{"formula": "BaSrCr2O8", "space_group": "R-3", "property": "elastic stiffness", "method": {"name": "r²SCAN, from the stresses under strains of about 1% with the atoms relaxed, at 0 K", "program": "dft", "known_error": "In our tests of r²SCAN on semiconductors and insulators without moments, the bulk modulus was typically 6% from the measured one (167 crystals), and the shear modulus 4%, mostly too high (57)."}, "notes": ["The constants are the independent ones, in Voigt's notation, with x along a and y in the plane of a and b.", "The first three moduli are a polycrystal's, as Hill's means of Reuss's and Voigt's bounds, and they give the sound speeds and the Debye temperature. The hydrostatic bulk modulus is a single crystal's, in the limit of zero pressure. The minimum conductivity is Cahill's estimate of what vibrations alone would carry in the same solid fully disordered, at high temperature, and isn't the crystal's.", "An elastically stable crystal can still have unstable vibrations.", "The remaining notes are on the crystal's structure and ground state.", "In a chromate or an alkali metal's vanadate, the gap in r²SCAN can be too wide, as four were by 15 to 23% in our tests."], "caution": "Some of these results are doubtful; see the notes after them.", "structure": {"cell": {"a": 5.318, "c": 22.486}, "sites": [["Ba", "3a", 0, 0, 0], ["Sr", "3b", 0, 0, 0.5], ["Cr", "6c", 0, 0, 0.2553], ["O", "6c", 0, 0, 0.3279], ["O", "18f", 0.021, 0.3977, 0.4342]], "relaxed_in": "r²SCAN", "starting_structure": "a calculated one from the Alexandria database"}, "values": {"bulk_modulus_GPa": 47.6, "shear_modulus_GPa": 18.6, "young_modulus_GPa": 49.4, "poisson_ratio": 0.33, "elastically_stable": true, "elastic_constants_GPa": {"C11": 76.1, "C12": 40.9, "C13": 38.8, "C33": 50.8, "C44": 32.2, "C14": 10.0, "C15": -5.7}, "density_g_per_cm3": 4.13, "hydrostatic_bulk_modulus_GPa": 46.3, "bulk_modulus_bounds_GPa": [46.3, 48.9], "shear_modulus_bounds_GPa": [15.2, 22.0], "universal_anisotropy_index": 2.3, "bulk_over_shear_modulus": 2.56, "young_moduli_along_x_y_z_GPa": [36.8, 36.8, 25.1], "linear_compressibilities_along_x_y_z_per_TPa": [4.09, 4.09, 13.4], "longitudinal_sound_speed_km_per_s": 4.19, "transverse_sound_speed_km_per_s": 2.12, "mean_sound_speed_km_per_s": 2.38, "debye_temperature_K": 285, "minimum_lattice_thermal_conductivity_W_per_m_K": 0.76}, "ground_state": {"method": "r²SCAN", "program": "dft", "energy_above_hull_meV_per_atom": 47, "magnetic_order": "none"}, "notes_on_the_results": {"notes": ["The crystal is so anisotropic that its polycrystal's shear modulus, and what follows from that, is only a rough guide."]}, "run_times": {"this_property": ["r²SCAN relaxation in a fixed cell for the elastic constants, 5 runs (12 atoms, 108 k-points): from 7 s (2 steps) to 17 s (5 steps) on 16 vCPUs (AMD EPYC), summing to 70 s."]}}